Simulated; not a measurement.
{"guest": "C", "face": "Ir(111)", "about": "C on the face and between the atoms under it. That bears on whether it gathers at the face of a growing film of Ir, or is buried in it. The face was cut from the crystal with a = 3.86 Å.", "coverage": "1 C atom in the cell, or 1.7 on each nm²", "method": "Plane-wave PAW DFT in VASP 6.6.1, with its usual datasets at 450 eV. rev-vdW-DF2 made the structures, from the proposals of the learned potential PET-MAD. RPBE, BEEF-vdW and r²SCAN+rVV10 are single points on those, with all lengths scaled to each one's own lattice. The face is an ideal one, in a small cell with no other defect, and energies are electronic unless they say otherwise. The slab is Ir54, 11.1 Å thick with its lowest 18 atoms held, in a cell of 0.58 nm² by 24.6 Å. Its k-mesh is 3×3 for structures and 4×4 shifted for energies, which are extrapolated from a Gaussian smearing of 0.2 eV, and have a dipole correction. The slab's runs have no spin, and each state was tested for a magnet from one start in rev-vdW-DF2. Against rev-vdW-DF2's, lengths are +0.7% in RPBE, +0.6% in BEEF-vdW, -0.4% in r²SCAN+rVV10. A depth is measured from the surface that a ball of radius 4 Å traces as it rolls over the film's nuclei. An atom is on the face where that is negative, shallow down to 2.15 Å, and deep from there to 4.3 Å.", "search": "PET-MAD relaxed 67 starts of the atom, on the face and under it, and found 12 minima that leave the other atoms on their sites. DFT relaxed the lowest few of each zone. A zone's state is the lowest that ended there. Any structure in which whole planes of the film had slid was set aside, even if lower, since these values are for the unfaulted film. PET-MAD then tried 58 bands between near minima, and 48 pushes of the atom. A top is the highest saddle that DFT converged on the lowest route that was found between two states, and was followed down on both sides. A route may begin at any site on the face whose depth is less than −0.8 Å, since moves along the face are taken to be easier. A lower state or route may exist, and a hop this near the face needn't have the bulk's barrier.", "known_errors": ["Our check against measurements, mostly quoted ones, had only lone atoms in pure metals, with no halogen and only two on a lattice site. It added the interstitials' zero-point energies. For the deepest H's energy against the enthalpy of solution in the bulk, in 14 cases (H), rev-vdW-DF2 was off by a mean 0.11 eV (24% of their mean size), and by 21% in the changes between them, which met our mark. The first figure is 42% in RPBE, 52% in BEEF-vdW and 23% in r²SCAN+rVV10. For the face's state against the deepest, beside the enthalpy of segregation, in 15 cases (C, S, Si and H), rev-vdW-DF2 was off by a mean 0.29 eV (23% of their mean size), and by 56% in the changes between them, which missed our mark. The first figure is 25% in RPBE, 25% in BEEF-vdW and 30% in r²SCAN+rVV10. Those on a lattice site were off by 0.70 eV (50%) and 0.75 eV (79%), against measurements that we had marked beforehand as weak.", "For the barriers against measured ones, most of which are of diffusion in the bulk and were set beside the inner hop's, in 15 cases (C, H, N and O), rev-vdW-DF2 was off by a mean 0.24 eV (18% of their mean size), and by 34% in the changes between them, which missed our mark. The first figure is 17% in RPBE, 19% in BEEF-vdW and 19% in r²SCAN+rVV10.", "In random samples, the differences between a case's states and tops moved by a mean 0.01 eV (1% of their mean size) and at most 0.10 eV, in 174 cases, with two more k-points each way in rev-vdW-DF2. Lone atoms' formation energies then moved by a mean 0.01 eV (1% of their mean size) and at most 0.14 eV, in 171 cases. The Bader charges' grid wasn't tested.", "Our DFT code, a second code with its own datasets, differed on the energies between states and tops by a mean 0.02 eV (1% of their mean size) and at most 0.14 eV, in 122 cases, and in r²SCAN+rVV10 by a mean 0.02 eV (1% of their mean size) and at most 0.15 eV, in 122 cases. It didn't repeat the formation energies.", "On lattice sites, a larger slab moved those differences in rev-vdW-DF2 by a mean 0.11 eV (13% of their mean size) and at most 0.53 eV, in 18 cases, and the formation energies by a mean 0.09 eV (5% of their mean size) and at most 0.59 eV, in 20 cases.", "Between the atoms, a larger slab moved those differences in rev-vdW-DF2 by a mean 0.08 eV (4% of their mean size) and at most 0.37 eV, in 9 cases, and the formation energies by a mean 0.05 eV (4% of their mean size) and at most 0.20 eV, in 9 cases.", "With three times the starts, on the same potential, 1 of 119 states and 1 of 15 tops were new or over 0.05 eV lower."], "states": {"on the face": {"formation_energy_eV": {"from": "CH4 less 2 H2, in the gas", "rev-vdW-DF2": 1.47, "RPBE": 1.74, "BEEF-vdW": 1.56, "r²SCAN+rVV10": 1.6, "range": "0.27 eV, 17% of their mean size", "signs": "agree"}, "in_rev-vdW-DF2": {"depth_Å": -1.37, "height_over_the_clean_face's_outermost_atoms_Å": 1.07, "nearest_neighbours_Å": {"Ir": [1.95, 1.95, 1.95]}, "bader_charge_e": -0.4, "largest_move_of_a_film_atom_Å": 0.12, "strain_energy_of_the_film_without_its_guests_on_the_structures_mesh_eV": 0.28, "wavenumbers_cm-1": "535 539 592", "it_and_its_neighbours_Å": "C 0.00 0.00 1.07; Ir 1.44 -0.83 0.07; Ir -1.44 -0.83 0.07; Ir 0.00 1.67 0.07"}}, "shallow": {"formation_energy_eV": {"from": "CH4 less 2 H2, in the gas", "rev-vdW-DF2": 2.83, "RPBE": 3.15, "BEEF-vdW": 2.88, "r²SCAN+rVV10": 3.14, "range": "0.32 eV, 11% of their mean size", "signs": "agree"}, "energy_over_that_on_the_face_eV": {"rev-vdW-DF2": 1.36, "RPBE": 1.41, "BEEF-vdW": 1.32, "r²SCAN+rVV10": 1.54, "range": "0.22 eV, 16% of their mean size", "signs": "agree"}, "in_rev-vdW-DF2": {"depth_Å": 0.67, "height_over_the_clean_face's_outermost_atoms_Å": -0.86, "nearest_neighbours_Å": {"Ir": [2.02, 2.02, 2.02, 2.12, 2.12, 2.12]}, "bader_charge_e": -0.55, "largest_move_of_a_film_atom_Å": 0.24, "strain_energy_of_the_film_without_its_guests_on_the_structures_mesh_eV": 1.01, "wavenumbers_cm-1": "517 520 531", "it_and_its_neighbours_Å": "C 0.00 0.00 -0.86; Ir -1.49 0.86 0.19; Ir 0.00 -1.72 0.20; Ir 1.49 0.86 0.19; Ir -1.41 -0.81 -2.22; Ir 0.00 1.63 -2.22; Ir 1.41 -0.81 -2.22"}}, "deep": {"formation_energy_eV": {"from": "CH4 less 2 H2, in the gas", "rev-vdW-DF2": 3.48, "RPBE": 3.78, "BEEF-vdW": 3.49, "r²SCAN+rVV10": 3.85, "range": "0.37 eV, 10% of their mean size", "signs": "agree"}, "energy_over_that_on_the_face_eV": {"rev-vdW-DF2": 2.01, "RPBE": 2.04, "BEEF-vdW": 1.93, "r²SCAN+rVV10": 2.25, "range": "0.32 eV, 16% of their mean size", "signs": "agree"}, "in_rev-vdW-DF2": {"depth_Å": 3.2, "height_over_the_clean_face's_outermost_atoms_Å": -3.25, "nearest_neighbours_Å": {"Ir": [2.04, 2.04, 2.05, 2.05, 2.05, 2.05]}, "bader_charge_e": -0.57, "largest_move_of_a_film_atom_Å": 0.15, "strain_energy_of_the_film_without_its_guests_on_the_structures_mesh_eV": 0.84, "wavenumbers_cm-1": "589 590 608", "it_and_its_neighbours_Å": "C 0.00 0.00 -3.25; Ir 0.00 1.66 -4.44; Ir -1.44 -0.83 -4.44; Ir 1.44 -0.83 -4.44; Ir 1.44 0.83 -2.05; Ir 0.00 -1.66 -2.05; Ir -1.44 0.83 -2.05"}}}, "barriers": {"rates": "By transition-state theory for one atom, at kT/h over the highest in free energy of the top and the two states, with no tunnelling or count of equivalent paths. Only that atom vibrates, harmonically and as in rev-vdW-DF2, with modes under 50 cm⁻¹ raised to that. At a top it has the two modes across its own motion.", "°C": [200, 300, 400], "from the face to the shallow state": {"route": "PET-MAD's route has 2 saddles, of which DFT tried the highest 2.", "inward": {"barrier_eV": {"rev-vdW-DF2": 1.77, "RPBE": 1.73, "BEEF-vdW": 1.66, "r²SCAN+rVV10": 1.85, "range": "0.19 eV, 11% of their mean size"}, "rev-vdW-DF2_zero_point_change_to_the_top_eV": -0.02, "rev-vdW-DF2_prefactor_at_300_°C_per_s": "7.6e+12", "log10_rate_constant_per_s": {"rev-vdW-DF2": [-5.9, -2.6, -0.3], "RPBE": [-5.4, -2.2, 0.1], "BEEF-vdW": [-4.7, -1.6, 0.6], "r²SCAN+rVV10": [-6.7, -3.3, -0.9], "range": [2.0, 1.7, 1.5]}}, "outward": {"barrier_eV": {"rev-vdW-DF2": 0.41, "RPBE": 0.32, "BEEF-vdW": 0.34, "r²SCAN+rVV10": 0.32, "range": "0.09 eV, 26% of their mean size"}, "rev-vdW-DF2_zero_point_change_to_the_top_eV": -0.01, "rev-vdW-DF2_prefactor_at_300_°C_per_s": "7.0e+12", "log10_rate_constant_per_s": {"rev-vdW-DF2": [8.6, 9.3, 9.9], "RPBE": [9.5, 10.1, 10.6], "BEEF-vdW": [9.3, 9.9, 10.4], "r²SCAN+rVV10": [9.6, 10.1, 10.6], "range": [1.0, 0.8, 0.7]}}, "top_in_rev-vdW-DF2": {"depth_Å": -0.06, "height_over_the_clean_face's_outermost_atoms_Å": 0.01, "nearest_neighbours_Å": {"Ir": [1.84, 1.96, 1.96]}, "bader_charge_e": -0.44, "largest_move_of_a_film_atom_Å": 1.06, "strain_energy_of_the_film_without_its_guests_on_the_structures_mesh_eV": 2.35, "wavenumbers_cm-1": "565 840", "it_and_its_neighbours_Å": "C 0.00 0.00 0.01; Ir 1.38 0.80 0.94; Ir -1.86 0.63 0.02; Ir -0.38 -1.92 0.02"}, "minima_on_its_two_sides_in_rev-vdW-DF2": {"outer": {"is": "on the face", "depth_Å": -1.34, "eV_against_the_top_on_the_structures_mesh": -1.56}, "inner": {"is": "shallow", "depth_Å": 0.6, "eV_against_the_top_on_the_structures_mesh": -0.38}}}, "from the shallow state to the deep state": {"route": "PET-MAD's route has 3 saddles, of which DFT tried the highest 1.", "inward": {"barrier_eV": {"rev-vdW-DF2": 2.98, "RPBE": 2.83, "BEEF-vdW": 2.82, "r²SCAN+rVV10": 3.08, "range": "0.26 eV, 9% of their mean size"}, "rev-vdW-DF2_zero_point_change_to_the_top_eV": 0.02, "rev-vdW-DF2_prefactor_at_300_°C_per_s": "5.8e+12", "log10_rate_constant_per_s": {"rev-vdW-DF2": [-19.1, -13.5, -9.6], "RPBE": [-17.6, -12.3, -8.6], "BEEF-vdW": [-17.4, -12.2, -8.5], "r²SCAN+rVV10": [-20.2, -14.4, -10.4], "range": [2.8, 2.2, 1.9]}}, "outward": {"barrier_eV": {"rev-vdW-DF2": 2.33, "RPBE": 2.21, "BEEF-vdW": 2.21, "r²SCAN+rVV10": 2.36, "range": "0.15 eV, 7% of their mean size"}, "rev-vdW-DF2_zero_point_change_to_the_top_eV": 0.0, "rev-vdW-DF2_prefactor_at_300_°C_per_s": "6.9e+12", "log10_rate_constant_per_s": {"rev-vdW-DF2": [-12.0, -7.6, -4.6], "RPBE": [-10.7, -6.6, -3.7], "BEEF-vdW": [-10.7, -6.6, -3.7], "r²SCAN+rVV10": [-12.4, -8.0, -4.9], "range": [1.7, 1.4, 1.2]}}, "top_in_rev-vdW-DF2": {"depth_Å": 2.2, "height_over_the_clean_face's_outermost_atoms_Å": -2.31, "nearest_neighbours_Å": {"Ir": [1.84, 1.84, 1.84, 2.28]}, "bader_charge_e": -0.41, "largest_move_of_a_film_atom_Å": 0.26, "strain_energy_of_the_film_without_its_guests_on_the_structures_mesh_eV": 1.77, "wavenumbers_cm-1": "909 911", "it_and_its_neighbours_Å": "C 0.00 0.00 -2.31; Ir 1.59 0.92 -2.13; Ir 0.00 -1.83 -2.12; Ir -1.59 0.92 -2.12; Ir 0.00 0.00 -0.03"}, "minima_on_its_two_sides_in_rev-vdW-DF2": {"outer": {"is": "shallow", "depth_Å": 1.54, "eV_against_the_top_on_the_structures_mesh": -2.77}, "inner": {"is": "deep", "depth_Å": 3.21, "eV_against_the_top_on_the_structures_mesh": -2.44}}}}, "run_times": ["rev-vdW-DF2 single points on a crystal at several volumes in VASP (1 atoms): 359 s on 16 vCPUs (AMD EPYC).", "RPBE single points on a crystal at several volumes in VASP (1 atoms): 35 s on 16 vCPUs (AMD EPYC).", "BEEF-vdW single points on a crystal at several volumes in VASP (1 atoms): 226 s on 16 vCPUs (Intel Xeon).", "r²SCAN+rVV10 single points on a crystal at several volumes in VASP (1 atoms): 80 s on 16 vCPUs (AMD EPYC).", "a search with the learned potential PET-MAD, 6 runs (54 to 55 atoms): 2 to 6,399 s each on 16 vCPUs (AMD EPYC).", "rev-vdW-DF2 relaxation of a slab in VASP, with the learned potential PET-MAD choosing the steps, 11 runs (54 to 55 atoms): 657 to 1,068 s each on 16 vCPUs (AMD EPYC, Intel Xeon).", "rev-vdW-DF2 single point on a slab in VASP, with Bader's charges by critic2, 7 runs (54 to 55 atoms): 412 to 852 s each on 16 vCPUs (AMD EPYC, Intel Xeon).", "RPBE, BEEF-vdW and r²SCAN+rVV10 single points on a slab in VASP, 6 runs (54 to 55 atoms): 1,523 to 2,764 s each on 16 vCPUs (AMD EPYC, Intel Xeon).", "rev-vdW-DF2 test for spin in VASP (54 atoms): 1,408 s on 16 vCPUs (AMD EPYC).", "rev-vdW-DF2 test for spin, force constants of a guest, and single point without it in VASP, 5 runs (55 atoms): 2,464 to 4,828 s each on 16 vCPUs (AMD EPYC, Intel Xeon).", "rev-vdW-DF2 search for a saddle in VASP, with the learned potential PET-MAD choosing the steps, 3 runs (55 atoms): 1,580 to 2,234 s each on 16 vCPUs (AMD EPYC).", "rev-vdW-DF2 relaxations from a saddle's two sides in VASP, with the learned potential PET-MAD choosing the steps, 2 runs (55 atoms): 2,815 to 4,958 s each on 16 vCPUs (AMD EPYC).", "rev-vdW-DF2 relaxation of a molecule, and its single points in four functionals, in VASP, 2 runs (2 to 5 atoms): 132 to 153 s each on 16 vCPUs (AMD EPYC)."]}